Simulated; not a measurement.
{"formula": "RbSc5S8", "space_group": "C2/m", "property": "spin–orbit splittings at the band edges", "method": {"name": "r²SCAN with spin–orbit coupling", "program": "dft", "known_error": "In our tests on 11 semiconductors with no atom heavier than tellurium, r²SCAN's split-off energies were typically 5% under the measured ones (in Carrier and Wei, arXiv:cond-mat/0403409), while its gaps are usually too narrow, and its spin splittings have had only one test against measurement (Sakano et al., arXiv:1205.3005)."}, "notes": ["The bands, and so the gap, were made self-consistent with spin–orbit coupling, with no atom moved.", "The crystal has an inversion, which with time reversal keeps every level twofold, so no band's spins are split.", "Coordinates of k are in the reciprocal axes of the conventional cell.", "The remaining notes are on the crystal's structure and ground state.", "The gap in r²SCAN is typically 20 to 30% too narrow, by our tests."], "structure": {"cell": {"a": 19.138, "b": 3.737, "c": 9.231, "beta": 104.64}, "sites": [["Rb", "2a", 0, 0, 0], ["Sc", "2d", 0, 0.5, 0.5], ["Sc", "4i", 0.1563, 0, 0.4604], ["Sc", "4i", 0.2043, 0, 0.8417], ["S", "4i", 0.078, 0, 0.6495], ["S", "4i", 0.2668, 0, 0.3487], ["S", "4i", 0.3309, 0, 0.0096], ["S", "4i", 0.4168, 0, 0.6824]], "relaxed_in": "r²SCAN", "starting_structure": "a calculated one from the Alexandria database"}, "values": {"r²SCAN_gap_without_the_coupling_eV": 1.89, "r²SCAN_gap_with_the_coupling_eV": 1.87, "valence_top_at": "Γ", "conduction_bottom_at": "zone-boundary point k = (0.5, 0.5, −0.5)", "valence_split_off_energy_eV": 0.088, "valence_spin_splitting_meV": 0, "valence_spin_splitting_coefficient_α_eV_Å": 0, "conduction_spin_splitting_meV": 0, "conduction_spin_splitting_coefficient_α_eV_Å": 0}, "ground_state": {"method": "r²SCAN", "program": "dft", "energy_above_hull_meV_per_atom": 3, "magnetic_order": "none"}, "notes_on_the_results": {"notes": ["Without the coupling, the valence edge at Γ has three levels within 162 meV. With it, the second pair of levels there lies 68 meV lower than the first, and the third 192 meV lower. That fits one threefold level which the crystal field has split, with a split-off energy of 88 meV, though the levels' orbitals weren't examined.", "Without the coupling, the conduction edge isn't a threefold level that lies clear of the other bands, so it gets no split-off energy."]}, "run_times": {"this_property": ["r²SCAN+SOC single point with band energies (14 atoms, 36 k-points, with a search for the band edges over many further k-points): 10 s on 16 vCPUs (AMD EPYC)."]}}